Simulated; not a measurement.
{"formula": "Hg3ZnS4", "space_group": "P-43m", "property": "lattice thermal conductivity", "of": {"temperature_K": 600}, "method": {"name": "the phonons' Boltzmann equation with three-phonon, four-phonon and isotope scattering, and wave-like tunnelling between branches, on forces from r²SCAN+rVV10", "program": "The DFT code, phono3py 4.13 and FourPhonon 1.3, with our own scripts for the force constants", "known_error": "In our tests near 300 K, some in PBEsol, crystals that were too anharmonic for this method or had imaginary modes came out at 0.3 to 4 times the measured value."}, "notes": ["Hg and Zn are ordered here on sites with like surroundings, over which a real sample may mix them at random. The conductivity is the ordered model's. Scattering by disorder is left out, so the disordered alloy's may be several times lower, above all where it mixes unlike masses.", "Wavevectors q are in the reciprocal axes of the conventional cell.", "The values leave out spin–orbit coupling."], "caution": "Some of these results are doubtful; see the notes after them.", "values": {"conductivity_W_per_m_K": null}, "structure": {"cell": {"a": 5.757}, "sites": [["Hg", "3c", 0, 0.5, 0.5], ["Zn", "1a", 0, 0, 0], ["S", "4e", 0.2343, 0.2343, 0.2343]], "relaxed_in": "r²SCAN+rVV10", "starting_structure": "a calculated one from the Alexandria database"}, "ground_state": {"method": "r²SCAN+rVV10", "program": "dft", "energy_above_hull_meV_per_atom": 42, "magnetic_order": "none"}, "notes_on_the_results": {"notes": ["The conductivity isn't settled, since in displacements as large as thermal motion's at 600 K the cubic forces are 35.0% of the harmonic ones, and we trust force constants of the lattice at rest only up to 30%. The fitted force constants give no imaginary phonon.", "Its phonons' widths are on average 19.1% of their frequencies, counting none as over 100%, where we trust this perturbation theory only up to 8%. Without four-phonon scattering, whose calculated rates are unsure once they are so high, the mean width would be 8.9%. The solution itself came to 0.35 W/(m K), as a mean over directions. That and the figures below may be far off, and count as no values. In our tests, crystals that were too anharmonic mostly came out at 0.4 to 0.9 times their measured conductivities, but CuI at 4 times. The force constants were fitted to the forces in 78 randomly displaced supercells, with Born charges found by perturbation theory with r²SCAN.", "The heat capacity is 1.70 MJ/(m³ K). In displacements as large as classical thermal motion's, the cubic forces are 35% of the harmonic ones. The strongest bonds set that figure, which says little of a loosely held atom. Over all the modes, most of which carry little heat, the phonons' widths are on average 19.1% of their frequencies, and would be 8.9% without four-phonon scattering. Four-phonon collisions make 54% of the scattering of those that carry the heat.", "Half of the heat is carried by phonons below 40 cm⁻¹, and nine tenths below 217, in a spectrum that reaches 312 and whose widest gap runs from 133 to 201. Half is carried by free paths of over 1.7 nm, in modes that hold 1.5% of the heat capacity. Half is carried by phonons that are faster than 1.2 km/s, and half by those that live longer than 1.0 ps. These medians follow whichever modes still carry the heat, so more scattering can raise them.", "By frequency, in steps of 50 cm⁻¹ from zero, the shares of the heat are 61, 23, 5, 0, 6 and 5%. By branch, counted from the lowest at each wavevector, the first 6 carry 17, 15, 4, 2, 2 and 13%, and the other 18 together 48%.", "These are the 8 modes with the largest shares of the heat on this mesh of 1,331 wavevectors, each with its number of equivalent wavevectors, its frequency, speed and lifetime, and their joint share: branch 1 at q = (1/11, 0, 0), ×6, 9 cm⁻¹, 1.5 km/s, 20 ps, 5.4%; branch 2 at q = (1/11, 0, 0), ×6, 9 cm⁻¹, 1.5 km/s, 20 ps, 5.4%; branch 6 at q = (1/11, 1/11, 0), ×12, 25 cm⁻¹, 2.9 km/s, 2.9 ps, 5.1%; branch 1 at q = (1/11, 1/11, 0), ×12, 8 cm⁻¹, 1.0 km/s, 23 ps, 5.0%; branch 2 at q = (1/11, 1/11, 0), ×12, 16 cm⁻¹, 1.7 km/s, 5.0 ps, 3.0%; branch 9 at q = (3/11, 2/11, 1/11), ×48, 71 cm⁻¹, 2.1 km/s, 0.83 ps, 2.1%; branch 9 at q = (2/11, 2/11, 1/11), ×24, 63 cm⁻¹, 2.6 km/s, 1.1 ps, 2.1%; branch 9 at q = (3/11, 1/11, 1/11), ×24, 64 cm⁻¹, 2.4 km/s, 1.1 ps, 2.0%. The modes nearest Γ also stand for the longer waves that the mesh misses, so their shares, and those of the lowest frequencies, depend on the mesh. The four-phonon rates are sampled at random, so the lifetime and share of a mode that is scattered mostly that way can be far off.", "It would be 94% higher without four-phonon scattering, the same with one isotope of each element, and the same by relaxation times, which treat every collision as resisting the flow. Tunnelling between modes gives 58% of it, or 0.20 W/(m K), which is left out of the shares of the heat above. Our own correction for the longest sound waves, which phono3py's mesh samples poorly, gives 4% of the conductivity. In grains of 100 nm, whose walls scatter every phonon, it is 0.34 W/(m K), or 97% as much. Of the heat in those grains, tunnelling aside, half is carried below 43 cm⁻¹ and nine tenths below 220, and the lowest three branches carry 32%. Tunnelling isn't calculated again for the mean values without four-phonon scattering, with one isotope of each element and in grains, but is held at 0.20 W/(m K).", "By the fitted force constants, the lowest optical mode at Γ is 19 cm⁻¹, with 93% of its kinetic energy on Hg; and the lowest mode of the waves that double the cell, at R, is 19 cm⁻¹, with 91% of its kinetic energy on Hg. Under 40 cm⁻¹ the fit can be off by tens of cm⁻¹, and can hide a weak instability.", "At 600 K its phonons are strongly damped. Heat then also shifts their frequencies, which is left out, and can change the value by a third or more.", "A separate calculation of its harmonic spectrum, by frozen waves, found no imaginary mode at its own wavevectors.", "The remaining notes are on the crystal's structure and ground state.", "In r²SCAN+rVV10, a gap as narrow as this crystal's is often half the real one, or less."]}, "run_times": {"this_property": ["Drawing of randomly displaced supercells: 1 s on 4 vCPUs (AMD EPYC).", "r²SCAN+rVV10 single point, 82 runs: from 10 s (24 atoms, 30 k-points) to 63 s (40 atoms, 72 k-points) on 16 vCPUs (AMD EPYC), summing to 33 min.", "r²SCAN DFPT permittivity and Born charges with their ground state (8 atoms, 256 k-points, further k-points of its own for the field's response): 1.7 min on 4 vCPUs (AMD EPYC 7R13).", "phono3py and FourPhonon, phonon Boltzmann transport with three-phonon scattering and randomly sampled four-phonon processes, after a fit of force constants to given forces (8 atoms, 1,331 three-phonon q-points): 57 s on 16 vCPUs (AMD EPYC).", "Together these used 9.1 vCPU-hours."]}}